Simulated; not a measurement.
{"formula": "WOCl4", "space_group": "I4", "property": "relaxed structure and ground state", "method": {"name": "PBEsol", "program": "VASP 6.6.1", "in_general": "The crystal is relaxed with density functional theory in VASP, a plane-wave PAW code, using PBEsol, a GGA functional, with spin. DFT starts from a learned potential's guess (PET-MAD or PET-OMat) where that lies near the starting structure, and from the starting structure too where the guess goes far. A few collinear magnetic orders are tried wherever a moment survives, and the relaxation keeps the starting symmetry unless such an order lowers it. All this is at 0 K, for perfectly ordered crystals, without zero-point energy, spin–orbit coupling, a Hubbard U or long-range dispersion forces. VASP gives the energies, forces and stresses, and our own optimiser moves the atoms and the cell, with the stress corrected for the finite cutoff."}, "values": {"volume_Å3_per_atom": 25.18, "density_g_per_cm3": 3.75, "formation_energy_eV_per_atom": -1.253, "band_gap_eV": 1.9, "least_direct_gap_eV": 2.09, "magnetic_order": "none"}, "structure": {"cell": {"a": 8.824, "c": 3.881}, "sites": [["W", "2a", 0, 0, 0], ["O", "2a", 0, 0, 0.4511], ["Cl", "8c", 0.0664, 0.7512, 0.9312]], "relaxed_in": "PBEsol", "starting_structure": "a measured one from the Crystallography Open Database", "before_relaxation": {"space_group": "I4", "cell": {"a": 8.48, "c": 3.995}, "sites": [["W", "2a", 0, 0, 0], ["O", "2a", 0, 0, 0.455], ["Cl", "8c", 0.0669, 0.7416, 0.9211]]}}, "measured": ["Measured at an unlisted temperature: a = 8.480 Å and c = 3.995 Å (Hess and Hartung, Zeitschrift für anorganische und allgemeine Chemie 344, 157, 1966; COD 1537407). The relaxed volume is 5.2% larger. In the measured cell, the relaxed fractional coordinates put every atom within 0.09 Å of its measured place."], "notes_on_the_results": {"notes": ["Relaxed WOCl₄: space group I4, 6 atoms in the primitive cell, 25.18 Å³ per atom, 3.75 g/cm³", "Neighbours: W has 2 O at 1.75 and 2.13 Å and 4 Cl at 2.29 Å [WO₂Cl₄ octahedron, uneven bonds, angles 83 to 97°]. O has 2 W at 1.75 and 2.13 Å (180° apart). Cl has 1 W at 2.29 Å. The shortest W–W distance is 3.88 Å.", "The strongest bonds, judged by their lengths, form chains, and the shortest contact between those is Cl–Cl at 3.78 Å.", "Formation energy: −1.253 eV per atom, from bcc W (space group Im-3m), O₂ molecules and Cl₂ molecules.", "Magnetism: no moments survive from a start with parallel spins.", "Band gap (PBEsol): 1.90 eV, indirect, from a point near k = (0.07, 0.8, 0.24) to Γ. The least direct gap is 2.09 eV, at a point near k = (0.1, 0.22, 0.02). Here k is in the reciprocal axes of the conventional cell."]}, "run_times": {"this_calculation": ["VASP, PBEsol single point (6 atoms, 45 k-points, spin-polarised, light settings): 25 s on 16 vCPUs (AMD EPYC).", "The learned potential PET-OMat, finite-difference Hessian to precondition DFT's relaxation, 2 runs (6 atoms): 11 s each on 4 vCPUs (AMD EPYC).", "VASP, PBEsol relaxation, 2 runs (6 atoms): 51 s (45 k-points, 5 steps) and 72 s (160 k-points, 4 steps) on 16 vCPUs (Intel Xeon).", "VASP, PBEsol single point with band energies (6 atoms, 81 k-points, bands at 128 k-points): 70 s on 16 vCPUs (Intel Xeon).", "Together these used 60 vCPU-minutes."]}}